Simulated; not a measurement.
{"formula": "SrCrP2O7", "space_group": "P2_1/c", "property": "surface energy and band edges", "of": {"face": "(1 0 0)", "termination": "Sr, with O at 0.58 Å beneath it as cut"}, "method": {"name": "r²SCAN+U (U = 1 eV on Cr) on a slab, with HSE06 for the band edges that are marked so", "program": "dft", "known_error": "Magnets with a gap are untested, and on ten faces of other crystals ionisation energies were on average 0.8 eV too low in r²SCAN and 0.4 eV off in HSE06, and up to 1.7 and 1.1 too low. No slab in those tests had a U."}, "notes": ["The slab was started in the crystal's magnetic order, and no other was tried at the face.", "The moments are sizes, for each element's outermost atoms, however deep those lie. Each is within a sphere whose radius is about 0.4 of its atom's shortest bond, so a change in that bond at the face changes the value by that alone.", "The cut parts a slightly buckled plane of atoms, and a face that ends in the whole plane can have very different values.", "The cut breaks 10.6 Sr–O (2.54 to 2.66 Å) and 3.5 Cr–O (2.38 Å) bonds per nm², for the two new faces together.", "In the slab's middle, the orbitals that have a U started from the crystal's own filling. Near its faces they went on from a thinner slab's, which had started from that too. The free atoms were slightly shaken. The outer ions' other fillings weren't searched, and one may lie lower.", "The slab is bare and stoichiometric. A learned potential (PET-OMat) chose its cut and starting positions, from which r²SCAN+U relaxed it, with its middle held. A reconstruction may have been missed.", "The remaining notes are on the crystal's structure and ground state.", "In our tests on oxides, the gap in r²SCAN with a U missed measured ones by 0.5 eV on average, and was about as often too wide as too narrow.", "r²SCAN+U can choose the wrong magnetic order, or give one to a crystal that really has none."], "caution": "Some of these results are doubtful; see the notes after them.", "values": {"surface_energy_J_per_m2": 0.62, "ionisation_energy_eV": 3.19, "electron_affinity_eV": 0.5, "ionisation_energy_hse06_eV": 4.02, "electron_affinity_hse06_eV": -0.54, "tensile_surface_stress_averaged_over_directions_N_per_m": -0.6, "outer_atoms_move_out_from_slab_middle_A": {"Sr": -0.34}, "moment_within_spheres_of_topmost_atoms_μB": {"Cr": 3.03}, "their_moment_within_spheres_in_the_crystal_μB": {"Cr": 3.08}}, "structure": {"cell": {"a": 5.441, "b": 8.302, "c": 13.639, "beta": 113.18}, "sites": [["Sr", "4e", 0.0081, 0.1574, 0.2215], ["Cr", "4e", 0.3206, 0.6448, 0.6108], ["P", "4e", 0.3285, 0.1973, 0.0141], ["P", "4e", 0.4072, 0.0389, 0.6612], ["O", "4e", 0.1244, 0.1815, 0.9013], ["O", "4e", 0.1842, 0.0616, 0.6995], ["O", "4e", 0.2577, 0.099, 0.0948], ["O", "4e", 0.3149, 0.1165, 0.5448], ["O", "4e", 0.3337, 0.6237, 0.7663], ["O", "4e", 0.3822, 0.6645, 0.472], ["O", "4e", 0.4748, 0.6351, 0.1498]], "relaxed_in": "r²SCAN+U (U = 1 eV on Cr)", "starting_structure": "a measured one from the Crystallography Open Database", "slab": {"atoms": 264, "thickness_A": 30.0, "surface_cell": {"a": 8.3, "b": 13.64, "gamma": 90.0}}}, "ground_state": {"method": "r²SCAN+U", "program": "dft", "energy_above_hull_meV_per_atom": 0, "magnetic_order": "antiferromagnetic"}, "notes_on_the_results": {"notes": ["In HSE06 the crystal and the slab may have their open shells in different states, so its band edges are less sure."]}, "run_times": {"this_property": ["The learned potential PET-OMat, first guess at the structure, which DFT may not use (88 atoms): 20 s on 4 vCPUs (AMD EPYC).", "The learned potential PET-OMat, screening and relaxations of candidate slabs, 5 runs: from 9 s (at most 96 atoms) to 15 min (at most 200 atoms, 7 faces) on 16 vCPUs (AMD EPYC), summing to 38 min.", "r²SCAN+U relaxation in a fixed cell, 8 runs (spin-polarised): from 2.0 min (88 atoms, 12 k-points, 6 steps) to 19 min (264 atoms, 4 k-points, cell with vacuum, 13 steps) on 16 vCPUs (AMD EPYC), summing to 50 min.", "r²SCAN+U relaxation in a fixed cell (264 atoms, 4 k-points, spin-polarised, cell with vacuum, 7 steps): 8.2 min on 32 vCPUs (AMD EPYC).", "r²SCAN+U single point, 12 runs (spin-polarised): from 29 s (88 atoms, 12 k-points) to 12 min (264 atoms, 4 k-points, cell with vacuum) on 16 vCPUs (AMD EPYC), summing to 42 min.", "r²SCAN+U single point with band energies, 4 runs (spin-polarised): from 20 s (88 atoms, 9 k-points, bands at 1 k-point) to 28 min (264 atoms, 6 k-points, bands at 17 k-points, cell with vacuum) on 16 vCPUs (AMD EPYC), summing to 64 min.", "HSE06 single point with band energies (88 atoms, 6 k-points, bands at 1 k-point, spin-polarised): 1.8 min on 32 vCPUs (AMD EPYC).", "HSE06 single point, 3 runs (spin-polarised, cell with vacuum): from 77 min (88 atoms, 4 k-points) to 4.0 h (176 atoms, 2 k-points) on 32 vCPUs, summing to 7.1 h.", "Together these used 283 vCPU-hours.", "These runs were for 3 cuts of its faces together."]}}